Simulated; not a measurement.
{"formula": "NaClO3", "space_group": "P2_13", "property": "large polarons", "method": {"name": "r²SCAN, by Fröhlich's model and Feynman's solution of it, from the band masses, the Born charges and the vibrations at Γ", "program": "dft", "known_error": "In our tests on six simple semiconductors and halides, the electrons' coupling lay within 20% of the value that follows from measurements in five (listed by Devreese, arXiv:cond-mat/0004497) and was half of it in CuCl (whose measured phonon we took from memory), and holes, edges of d or f bands and compounds of Pb, Bi or Po weren't tested."}, "notes": ["Masses are in electron masses, at the polar phonons' energy from each band edge, and α is the Fröhlich coupling. The model leaves out short-range forces, which can trap a carrier whatever its α.", "Here k is in the reciprocal vectors of the cell that is given.", "The remaining notes are on the crystal's structure and ground state.", "The gap in r²SCAN is typically 20 to 30% too narrow, by our tests."], "structure": {"cell": {"a": 6.538}, "sites": [["Na", "4a", 0.0693, 0.0693, 0.0693], ["Cl", "4a", 0.4152, 0.4152, 0.4152], ["O", "12b", 0.0008, 0.1994, 0.4064]], "relaxed_in": "r²SCAN", "starting_structure": "a measured one from the Crystallography Open Database"}, "values": {"electron_frohlich_coupling": null, "electron_polaron_binding_meV": null, "electron_polaron_mass_m_e": null, "hole_frohlich_coupling": 13.6, "hole_polaron_binding_meV": null, "hole_polaron_mass_m_e": null, "mean_longitudinal_polar_phonon_meV": 39}, "ground_state": {"method": "r²SCAN", "program": "dft", "energy_above_hull_meV_per_atom": 121, "magnetic_order": "none"}, "notes_on_the_results": {"notes": ["ε∞ is 2.32 and ε₀ is 5.09, and 1/ε∞ − 1/ε₀, as a mean over directions, is 0.234. The longitudinal polar modes that screen most lie between 21 and 128 meV. One mean stands for them only roughly.", "Electrons, at a point near k = (0.4, 0.07, 0): the conductivity mass is 7.2, and α uses ⟨√m⟩² = 13, over 2 bands. Summed over the polar modes, α is 16.67, and with a mean phonon of 39 meV the length √(ħ/2mω) is 2.8 Å. The polaron is bound by 1250 meV, and its mass is 10000. The bands' mixing, which is left out, would make the polaron heavier. By direction and band, the masses run from about 6.6 to 58 or more, so one mass stands for them only roughly. The polaron's binding and mass are unsure, since so strongly coupled a carrier may well trap itself and hop, which a large polaron's model doesn't describe. None of these numbers for the electrons counts as a value, since in some directions their band turns back short of the energy at which its mass is fitted, so that the fitted masses jump from one direction to the next.", "Holes, at a point near k = (0.44, 0, 0): the conductivity mass is 8.1, and α uses ⟨√m⟩² = 8.3, over 2 bands. Summed over the polar modes, α is 13.56, and with a mean phonon of 39 meV the length √(ħ/2mω) is 3.4 Å. The polaron is bound by 867 meV, and its mass is 4600. With the band's anisotropy, the coupling adds to the polaron's mass, to first order, as α = 14.93 would in a round band. The bands' mixing, which is left out, would make the polaron heavier. By direction and band, the masses run from about 4.0 to 25 or more, so one mass stands for them only roughly. The polaron's binding and mass count as no value, since so strongly coupled a carrier may well trap itself and hop, which a large polaron's model doesn't describe.", "Each band within 0.12 eV of an edge is calculated out to 0.4 Å⁻¹ from it, and interpolated smoothly between the calculated directions. The conductivity mass is from the carriers' mean squared speed in those bands, by Boltzmann's weights. Their kT is set to two fifths of the phonons' energy, so that a parabolic band's current would be carried at that energy.", "For the coupling and the range of masses, a band is taken as a parabola in each direction, which understates α and the polaron's mass where it flattens further out. Where it doesn't reach the phonons' energy, the parabola is fitted where it comes nearest to that, and is rough. In the coupling, a split-off band counts by its Boltzmann factor at 300 K, or is left out if it's over 0.04 eV away and flat in some direction. A polaron's mass is the conductivity mass times the factor that Feynman's whole solution gives for the ellipsoid that best fits its band."]}, "run_times": {"this_property": ["r²SCAN DFPT Γ-point phonons, permittivity and Born charges with their ground state (20 atoms, 32 k-points): 1.8 min on 16 vCPUs (AMD EPYC).", "r²SCAN single point with band energies, 2 runs (20 atoms, 32 k-points): 17 s (bands at 197 k-points) and 26 s (bands at 98 k-points) on 16 vCPUs.", "r²SCAN single point with band energies (20 atoms, 32 k-points, bands at 1 k-point): 10 s on 4 vCPUs (Intel Xeon).", "Together these used 40 vCPU-minutes."]}}